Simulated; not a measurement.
{"material": "amorphous Fe₆₀P₂₃Co₁₇", "nominal_atomic_percent": {"Co": 17.0, "Fe": 60.0, "P": 23.0}, "how_its_cells_were_made": "The learned potential PET-OMat-S 1.0 cooled 4 melts of about 100 atoms (starting temperature 1600 to 1700 K) at 18 to 19 K/ps, with its pressure corrected to DFT's, to 45% of their starting temperature, and then to 300 K in a few ps. VASP, in r²SCAN at one k-point, with collinear spin from a ferromagnetic start, then relaxed each glass's atoms and volume at 0 K. So fast a quench leaves more disorder than a real glass has, and the composition may really crystallise or unmix.", "cell": "Number 2 of 4. One cell's values scatter about the glass's.", "atoms_in_the_cell": {"Co": 17, "Fe": 60, "P": 23}, "structure": {"method": "A learned potential's quench, relaxed in r²SCAN by VASP.", "cubic_cell_side_angstrom": 10.519, "positions_angstrom": {"Co": [[7.13, 2.46, 6.99], [3.42, 4.17, 1.06], [1.6, 7.22, 3.31], [1.3, 4.05, 10.06], [6.53, 7.85, 10.17], [6.85, 3.12, 2.9], [4.45, 6.32, 7.04], [6.98, 6.22, 6.71], [6.93, 4.4, 8.85], [0.15, 4.65, 7.44], [1.88, 8.22, 0.83], [7.39, 0.59, 3.4], [3.37, 2.14, 2.74], [3.51, 6.35, 1.92], [4.04, 8.74, 7.46], [5.59, 7.0, 2.98], [2.18, 5.79, 8.24]], "Fe": [[6.45, 8.59, 7.77], [5.5, 4.17, 6.68], [9.17, 2.57, 3.28], [8.52, 8.4, 6.43], [0.01, 3.88, 4.93], [10.1, 7.37, 1.45], [4.11, 7.12, 9.51], [7.82, 1.31, 1.17], [3.7, 8.5, 2.96], [3.54, 2.1, 9.51], [0.89, 1.63, 3.92], [0.69, 9.36, 3.1], [3.99, 2.3, 7.06], [8.59, 6.39, 8.38], [5.69, 0.48, 8.03], [8.22, 0.11, 7.5], [3.91, 10.42, 1.32], [9.76, 2.24, 7.69], [9.25, 8.58, 9.14], [9.34, 4.12, 9.32], [9.17, 4.97, 3.07], [9.28, 6.03, 5.77], [2.19, 4.64, 3.62], [1.42, 0.59, 1.5], [4.52, 9.51, 9.68], [7.33, 10.06, 9.78], [3.52, 6.54, 4.59], [0.74, 3.34, 2.22], [1.28, 5.7, 1.64], [6.76, 10.42, 5.69], [0.2, 6.4, 9.75], [5.58, 5.66, 0.6], [1.9, 8.3, 8.88], [2.77, 8.92, 5.07], [0.19, 7.31, 7.46], [1.14, 1.44, 9.24], [10.04, 9.84, 0.67], [7.61, 6.84, 4.23], [2.79, 4.6, 6.28], [7.77, 2.02, 9.35], [5.62, 1.0, 10.47], [0.22, 8.57, 5.37], [1.33, 2.34, 6.34], [8.8, 8.99, 3.06], [5.6, 3.26, 0.6], [5.48, 2.16, 4.77], [10.04, 2.19, 0.41], [3.06, 0.94, 5.11], [4.95, 10.43, 3.85], [2.67, 0.2, 7.78], [4.78, 4.39, 3.27], [4.18, 4.5, 8.93], [5.51, 8.18, 5.47], [0.09, 9.96, 7.58], [7.45, 4.27, 4.91], [9.42, 0.23, 5.08], [8.15, 6.16, 0.29], [6.26, 9.6, 1.62], [7.94, 3.77, 0.82], [1.11, 6.14, 5.39]], "P": [[2.19, 2.44, 0.76], [8.22, 8.48, 0.86], [1.15, 0.11, 5.75], [2.51, 7.38, 6.76], [6.02, 6.33, 8.7], [5.57, 1.43, 2.22], [4.56, 10.38, 6.16], [7.87, 1.96, 5.04], [2.07, 3.41, 8.12], [5.63, 2.64, 8.75], [9.89, 7.17, 3.81], [6.75, 8.94, 3.76], [3.31, 3.04, 4.81], [4.78, 7.98, 1.0], [2.66, 10.51, 3.22], [9.98, 4.77, 0.86], [2.3, 10.17, 10.1], [9.51, 0.51, 9.36], [6.99, 5.33, 2.39], [9.7, 0.53, 2.52], [5.62, 5.87, 5.02], [8.42, 4.29, 7.11], [2.51, 5.96, 10.37]]}}, "density": {"method": "The volume that VASP's r²SCAN gave after the learned potential's quench.", "known_error": "Against 31 measured amorphous metals it was 3% high on average, and its root-mean-square error in a change was 9%.", "g_per_cm3": 7.23}}